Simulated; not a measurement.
{"formula": "YRu2Al10", "space_group": "Cmcm", "property": "orbital make-up of the electronic states", "method": {"name": "r²SCAN, with Löwdin's projections of the states", "program": "our DFT code", "known_error": "In our tests on 61 crystals, our DFT code and VASP agreed within 0.05 eV on a centre and 1 point on a share nine times in ten, but another choice of orbitals often changes a share by 10 to 60% of itself, and typically moves a centre by 0.1 eV, or by 0.3 for an early metal's d and 0.7 for a metal's p."}, "notes": ["Our DFT code projects the states on free atoms' orbitals, made orthogonal by Löwdin's method, and our own script averages over energy, so counts and shares are approximate.", "A shell's centre is the mean energy of the middle 80% of its filled states, over all its element's atoms, and its marks are the means around their 10% and 90% points. Its count includes its share of the bonds, so a formally empty shell has one too.", "Energies are from the Fermi level, and states are counted down to −12 eV, or −17 for Y 4d and Al 3p. A shell may have gaps between its marks, so its centre is a mean and needn't be a level. Weight in a distant band can pull a mark far out, and the centre too.", "Densities of states are of both spins, and are converged to about 5%, except beside narrow peaks and in dips. Those at the Fermi level are averaged over about 0.1 eV, so beside a steep edge they take in its tail.", "The rest of the states lies in shells that aren't named, such as most elements' outer s, or in no orbital, as between the atoms. Most metals' empty p shells aren't projected on, so their neighbours' counts and shares take in part of that weight.", "The d shell of Y is wide enough to take in part of the neighbours' states, so its weight in the filled states and at the Fermi level can be too high."], "values": {"filled_shells": {"Y 4d": {"electrons_per_atom": 2.2, "centre_eV": -2.52, "lower_mark_eV": -6.3, "upper_mark_eV": -0.5}, "Ru 4d": {"electrons_per_atom": 7.7, "centre_eV": -2.74, "lower_mark_eV": -5.1, "upper_mark_eV": -1.0}, "Al 3p": {"electrons_per_atom": 2.1, "centre_eV": -3.97, "lower_mark_eV": -8.2, "upper_mark_eV": -0.9}}, "states_at_the_fermi_level_per_eV_per_atom": 0.25, "mean_states_per_eV_per_atom_in_ranges_from_the_fermi_level": {"−1.5 to 0 eV": 0.44, "−0.3 to 0 eV": 0.34, "0 to 0.3 eV": 0.21, "0 to 1.5 eV": 0.28}, "shares_at_the_fermi_level_percent": {"Al 3p": 50, "Ru 4d": 16, "Y 4d": 14, "the rest": 19}, "states_at_the_fermi_level_per_eV_per_atom_of_its_element": {"Y 4d": 0.46, "Ru 4d": 0.27, "Al 3p": 0.17}}, "structure": {"cell": {"a": 9.028, "b": 10.202, "c": 9.081}, "sites": [["Y", "4c", 0, 0.1269, 0.25], ["Ru", "8d", 0.25, 0.25, 0], ["Al", "8e", 0.2263, 0, 0], ["Al", "8f", 0, 0.158, 0.6002], ["Al", "8f", 0, 0.3769, 0.0499], ["Al", "8g", 0.1498, 0.6305, 0.25], ["Al", "8g", 0.2252, 0.3646, 0.25]], "relaxed_in": "r²SCAN", "starting_structure": "a calculated one from the Materials Project"}, "ground_state": {"method": "r²SCAN", "program": "our DFT code", "energy_above_hull_meV_per_atom": 0, "magnetic_order": "none"}, "notes_on_the_results": {"notes": ["Within 1.5 eV of the Fermi level the density of states, per eV and atom and averaged over about 0.1 eV, is highest (0.62) at −1.25 eV. Within 1.5 eV of the Fermi level it is lowest (0.17) at +0.35 eV."]}, "run_times": {"this_property": ["Our DFT code, r²SCAN single point with density of states (26 atoms, 144 k-points, 800-point k-mesh for the density of states): 54 s on 16 vCPUs (AMD EPYC)."]}}